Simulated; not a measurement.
{"step": "C2H5* + O* → CH3CH* + OH*", "face": "Mo(111)", "about": "Part of a network of reactions for the thermal atomic layer deposition of Mo on itself. The slab was cut from the crystal at rev-vdW-DF2's lattice (a = 3.149 Å), and is 9.7 Å thick, with its lowest 50% of atoms held. In rev-vdW-DF2 its surface energy is 8% above that of the lowest face that was tried, (110). In rev-vdW-DF2's tests of this slab with Cl, CO and an adatom, a finer k-mesh than the energies' moved an energy of adsorption by up to 0.03 eV (1.5%), a wider cell (where the site was the same) by 0.010 eV (0.6%), and more held layers by 0.06 eV (3.7%), where the percentages are of those energies' mean size.", "method": "Plane-wave PAW DFT in our DFT code. rev-vdW-DF2 made the structures and vibrations, from starts that learned potentials proposed, and r²SCAN+rVV10, optB88-vdW and RPBE are single points on those structures. optB88-vdW is close kin to rev-vdW-DF2, so their agreement shows little, and RPBE has no dispersion, so it binds large fragments too weakly. A star marks what is adsorbed. Each fragment is alone in its cell on a clean face, where a film that grows is crowded and rough. Energies are electronic, with no zero-point energy unless they say so. The slab is Mo84, with its lowest 42 atoms held, in a cell of 1.20 nm² by 27.5 Å, with a dipole correction. Its k-mesh is 2×2 shifted for structures and 3×3 shifted for energies, which are extrapolated from a Gaussian smearing of 0.2 eV. Each energy had a search for lower electronic states. rev-vdW-DF2's also tested for a magnet, and the other methods have spin only where it found one. Wavenumbers are with the slab held still, so by the reduced mass the stretch of a bond to one of its atoms is too low, by up to about half where that atom is much the lighter. Reactants and products are each at their lowest found, and apart, from runs that aren't among those timed here. Atoms count as bonded within 1.22 times the sum of their covalent radii plus 0.1 Å, and hollows of different stacking aren't told apart.", "search": "The learned potential PET-MAD began 18 scans and 40 guesses with the bonds half made, and refined the lowest, which it also tried at 24 other places. Another learned potential climbed from 32 copies of the lowest tops. DFT tried 3 of the lowest paths, and a lower one may exist. Moves between sites and conformers are taken to be faster than the step. One calculator jumped between all these structures, which is the likely cause of any warning on its trajectory's energy.", "known_errors": ["Against 15 barriers of small molecules on Ru, Rh, Ir and NiAl, derived from measurements (three are those of functionals that match molecular beams, one of them RPBE), the mean absolute error was 0.41 eV (46% of the mean size) in rev-vdW-DF2, 0.50 (55%) in r²SCAN+rVV10, 0.35 (39%) in optB88-vdW and 0.16 (18%) in RPBE. On average rev-vdW-DF2 put the 7 from the gas 0.56 eV (77%) too low, the 5 splittings on the surface 0.29 eV (31%) too low and the 3 recombinations 0.28 eV (22%) too high. In rev-vdW-DF2, 29 differences between them of over 0.2 eV (0.87 on average) were 58% off, and 86% had the right sign. So rev-vdW-DF2 missed our pass mark (0.2 eV and 25%, with differences under 50% off and 85% right in sign). RPBE met it. Trends between faces are barely tested. No measured case had a halogen, a precursor or a large ligand, or was on Mo or a silicide.", "A random 162 steps were searched again on PET-MAD alone, about three times as hard and from another seed. In rev-vdW-DF2 its top was over 0.1 eV lower (about 14% of a typical barrier) in 24, and that much higher in 11. Only 10 of the lower ones were converged saddles that lead to the products, and those were at most 0.5 eV lower.", "As a test of the program alone, VASP made r²SCAN+rVV10 single points on the same structures for 1099 steps of smaller fragments without spin. Its barriers differed from our DFT code's by a mean 0.004 eV (0.6% of their mean size), and by at most 0.03."], "outcome": "The top is a saddle that was converged on DFT's forces, with a negative curvature along its mode. DFT relaxations from its two sides gave the structures before and after it. Those could stop at 0.05 eV/Å, so either may be a shelf and no true minimum.", "top_above_the_reactants_eV": {"rev-vdW-DF2": 1.13, "r²SCAN+rVV10": 1.25, "optB88-vdW": 1.18, "RPBE": 0.96, "range": "0.29 eV, 26% of their mean size (0.12 eV without RPBE)"}, "reaction_energy_eV": {"rev-vdW-DF2": 0.59, "r²SCAN+rVV10": 0.66, "optB88-vdW": 0.58, "RPBE": 0.33, "range": "0.33 eV, 61% of their mean size (0.08 eV without RPBE)", "signs": "agree"}, "rates": {"about": "By transition-state theory, at kT/h over the highest in free energy of the top and the two sides, with no tunnelling, diffusion or count of equivalent paths. Where two fragments meet, a constant is per site, and is to be multiplied by both coverages. The adsorbate's atoms vibrate harmonically on a rigid slab, with imaginary modes and those under 50 cm⁻¹ raised to that, which understates the entropy of what is loosely bound.", "°C": [200, 300, 400], "forward": {"rev-vdW-DF2_zero_point_change_to_the_top_eV": -0.13, "rev-vdW-DF2_prefactor_over_the_top_at_300_°C_per_s": "8.2e+12", "log10_rate_constant_per_s": {"rev-vdW-DF2": [2.1, 4.1, 5.4], "r²SCAN+rVV10": [0.9, 3.0, 4.6], "optB88-vdW": [1.7, 3.7, 5.1], "RPBE": [4.0, 5.6, 6.7], "range": [3.1, 2.6, 2.1], "range_without_RPBE": [1.2, 1.1, 0.8]}}, "backward": {"rev-vdW-DF2_zero_point_change_to_the_top_eV": -0.1, "rev-vdW-DF2_prefactor_over_the_top_at_300_°C_per_s": "1.8e+12", "log10_rate_constant_per_s": {"rev-vdW-DF2": [7.7, 8.5, 9.0], "r²SCAN+rVV10": [7.2, 8.0, 8.6], "optB88-vdW": [7.1, 8.0, 8.6], "RPBE": [6.7, 7.7, 8.3], "range": [1.0, 0.8, 0.7], "range_without_RPBE": [0.6, 0.5, 0.4]}}}, "in_rev-vdW-DF2": {"apart": {"C2H5*": "C to 1 Mo", "O*": "O to 4 Mo", "CH3CH*": "C to 3 Mo", "OH*": "O to 2 Mo"}, "along_the_path": {"before": {"eV_against_the_top_on_the_structures_mesh": -0.93, "parting_C1–H3_Å": 1.13, "forming_H3–O8_Å": 3.31, "bonded": "C to 1 Mo; O to 2 Mo"}, "top": {"eV_against_the_top_on_the_structures_mesh": 0.0, "parting_C1–H3_Å": 1.48, "forming_H3–O8_Å": 1.27, "bonded": "C to 3 Mo; H to 1 Mo; O to 2 Mo"}, "after": {"eV_against_the_top_on_the_structures_mesh": -0.61, "parting_C1–H3_Å": 3.12, "forming_H3–O8_Å": 0.97, "bonded": "C to 3 Mo; O to 2 Mo"}}, "at_the_top": {"bonds_to_the_slab_Å": {"C1–Mo(s)": [2.28, 2.31, 2.61], "H2–Mo(s)": [2.11], "O8–Mo(s)": [2.04, 2.09]}, "own_bonds_Å": {"C1–H2": 1.15, "C1–C4": 1.54, "C4–H5": 1.1, "C4–H6": 1.1, "C4–H7": 1.1}, "bader_charge_e": -1.47, "bader_charges_e": {"C1": -0.68, "H2": -0.06, "H3": 0.38, "C4": 0.01, "H5": -0.01, "H6": 0.0, "H7": -0.02, "O8": -1.09}, "work_function_eV": {"clean": 4.27, "with_it": 4.21}, "d_band_centre_of_the_bonded_atoms_when_clean_eV": -0.14, "largest_move_of_a_slab_atom_Å": 0.19, "wavenumbers_cm-1": "1498i 74 114 147 208 231 265 392 451 516 834 937 956 982 1140 1204 1296 1348 1418 1432 2435 2895 2948 2955", "structure_Å": "C1 0.00 0.00 1.24; H2 0.59 -0.98 1.35; H3 1.43 0.40 1.27; C4 -0.68 0.28 2.59; H5 -1.53 -0.39 2.79; H6 0.03 0.19 3.43; H7 -1.09 1.31 2.63; O8 2.69 0.54 1.17; Mo(s) -1.30 0.07 -0.67; Mo(s) -0.42 -2.28 0.04; Mo(s) 0.34 1.92 0.06; Mo(s) 2.91 1.54 -0.65; Mo(s) 3.65 -0.88 0.07"}}, "run_times": ["a search for a fragment's poses with the learned potential PET-MAD (91 atoms): 170 s on 16 vCPUs (AMD EPYC).", "a search for a step's saddles with the learned potential PET-MAD (92 atoms): 1,101 s on 16 vCPUs (Intel Xeon).", "rev-vdW-DF2 search for a saddle and its ends in our DFT code, with the learned potential PET-MAD choosing the steps, 2 runs (92 atoms): 1,736 to 2,045 s each on 16 vCPUs (Intel Xeon).", "rev-vdW-DF2 relaxation of a slab in our DFT code (84 atoms): 71 s on 16 vCPUs (Intel Xeon).", "rev-vdW-DF2 single point on a slab in our DFT code, with a search for lower electronic states, 3 runs (84 to 92 atoms): 73 to 640 s each on 16 vCPUs (AMD EPYC, Intel Xeon).", "r²SCAN+rVV10 single point on a slab in our DFT code, with a search for lower electronic states, 2 runs (84 to 92 atoms): 220 to 281 s each on 16 vCPUs (AMD EPYC).", "optB88-vdW single point on a slab in our DFT code, with a search for lower electronic states, 2 runs (84 to 92 atoms): 70 to 152 s each on 16 vCPUs (AMD EPYC, Intel Xeon).", "RPBE single point on a slab in our DFT code, with a search for lower electronic states, 2 runs (84 to 92 atoms): 80 to 165 s each on 16 vCPUs (AMD EPYC, Intel Xeon).", "searches for saddles and their ends with a learned potential, and not DFT (92 atoms): 22 s on one shared H100.", "rev-vdW-DF2 force constants of an adsorbate by finite differences in our DFT code, 2 runs (92 atoms): 1,683 to 2,640 s each on 16 vCPUs (Intel Xeon)."]}